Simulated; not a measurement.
{"reaction": "BMe2(NSi2H6) → BMe2 + NSi2H6", "what": "Loss of NSi2H6 from (disilylamino)dimethylborane as a radical, in the gas", "ligands": {"Me": "methyl", "NSi2H6": "disilylamido"}, "about": "Each species is calculated as one uncharged molecule in vacuum, in its lowest form found, whatever its form in a real solid, liquid or vapour. Molecules are chosen to fill series, and some have never been made.", "series": ["Loss of NSi2H6 from MMe2(NSi2H6) as a radical, in the gas", "Loss of X from BMe2X as a radical, in the gas"], "method": {"program": "The DFT code, in Gaussian basis sets, with all electrons and scalar relativity (X2C).", "structures": "Shapes, conformers and spins were searched with the learned potential OrbMol-v2. The lowest few of each spin were then relaxed in PBE0-D3(BJ), which also gave the harmonic vibrations. That used x2c-TZVPPall on C and H, and the energies' basis on other atoms.", "energies": "Single points on those structures, each with a search for lower electronic states, in x2c-TZVPPall (quadruple zeta from K on) with added diffuse functions, and with no counterpoise correction. Open shells are unrestricted, and so is a singlet where that lowers it. Each species has the spin that is lowest in ωB97M-V, which is the main method. ωB97M(2) is a double hybrid.", "CCSD(T)": "On restricted Hartree–Fock orbitals, in x2c-TZVPPall, plus MP2's change on going to x2c-QZVPPall with added diffuse functions. Hf to Hg instead have cc-pwCVTZ-PP and cc-pwCVQZ-PP, with core potentials. The valence is correlated, with any shells just under it, and the rest is frozen. It isn't extrapolated to a complete basis.", "thermal_terms": "An ideal gas at 1 bar, of rigid rotors with PBE0-D3(BJ)'s unscaled harmonic vibrations. The entropy of modes under about 100 cm⁻¹ is damped by Grimme's formula. Only one conformer counts, so entropies and free energies of floppy molecules are rough. All the methods share these terms, and the spin–orbit shift.", "charges_and_bond_orders": "Intrinsic charges and spin populations come from the DFT code's own form of intrinsic atomic orbitals, and bond orders are Wiberg–Mayer indices in similar orbitals.", "spin_orbit_coupling": "Only degenerate radicals' first-order lowering is counted, from their PBE0 orbitals, or for a free atom from the DFT code's built-in PBE atom."}, "check_against_measurements": "This reaction counts as unchecked, as the check had too few cases like it. On 36 measured main-group bond enthalpies (nearly all to H, halogens or alkyls, and none of them to Ga or In), ωB97M-V is off by a mean of 10 kJ/mol (3.1%), and passes the marks that were set beforehand.", "check_of_the_search": "Of 139 random reactions that were searched again, with 2.5 times the effort and other random starts, 0 of 263 species and 2 of 32 saddles came out over 4 kJ/mol lower. The largest fall in a barrier was 41 kJ/mol (13%). The reaction enthalpies moved by a mean of 0.1 kJ/mol (0.04%). That leaves out 1 whose repeat hadn't ended.", "products_less_reactants": {"enthalpy_at_298_K_kJ_per_mol": {"ωB97M-V": 569.0, "PBE0-D3(BJ)": 546.1, "r²SCAN-D4": 524.0, "ωB97M(2)": 572.8, "CCSD(T)": 567.8}, "agreement": "The 5 values agree on its sign. They span 49 kJ/mol, or 9% of ωB97M-V's.", "its_parts_kJ_per_mol": {"ωB97M-V electronic energy": 586.7, "spin–orbit shift": 0.0, "PBE0-D3(BJ) zero-point energy": -22.9, "heating to 298 K": 5.1}, "PBE0-D3(BJ)_entropy_at_298_K_J_per_mol_K": 210, "ωB97M-V_Gibbs_energy_at_1_bar_kJ_per_mol": {"298 K": 506, "500 K": 465, "700 K": 424}, "D3(BJ)_dispersion's_part_of_PBE0's_value_kJ_per_mol": 16.0}, "the_broken_bond_in_PBE0-D3(BJ)": {"ligand": "NSi2H6", "distances_Å": {"B–N": 1.434}, "bond_order": 1.25, "relaxed_force_constant_N_per_m": 512, "ligand's_intrinsic_charge_e": -0.1, "ligand's_Bader_charge_e": -0.74, "electronic_energy_to_part_the_unrelaxed_fragments_kJ_per_mol": 583, "their_relaxation_afterwards_kJ_per_mol": {"the rest": -9, "the ligand": -12}}, "ceilings_on_the_rate": {"method": "A rough ceiling, as no path was searched: the equilibrium constant, times the rate at which the two products would rejoin if every collision of hard spheres 5 Å across did so, and at most kT/h. A barrier to rejoining, a change of spin or the need to line up makes the real rate lower, perhaps by powers of ten. It's the forward rate alone, in the high-pressure limit, so a small molecule at a reactor's pressure can be far slower, and a surface far faster. The rates aren't checked against measurements, and an error of 10 kJ/mol changes one 8-fold at 300 °C. The methods share their entropies, whose error can be tenfold too, and isn't in the spread.", "200 °C": {"log10_of_the_rate_per_s": {"ωB97M-V": -42.0, "PBE0-D3(BJ)": -39.5, "r²SCAN-D4": -37.1, "ωB97M(2)": -42.5, "CCSD(T)": -41.9}, "spread_across_methods_in_powers_of_ten": 5.4, "in_ωB97M-V": {"set_by": "the products' parting", "ΔH_kJ_per_mol": 569, "log10_of_the_prefactor_of_exp(−ΔH/RT)_per_s": 20.7}}, "300 °C": {"log10_of_the_rate_per_s": {"ωB97M-V": -31.1, "PBE0-D3(BJ)": -29.1, "r²SCAN-D4": -27.1, "ωB97M(2)": -31.5, "CCSD(T)": -31.0}, "spread_across_methods_in_powers_of_ten": 4.4, "in_ωB97M-V": {"set_by": "the products' parting", "ΔH_kJ_per_mol": 568, "log10_of_the_prefactor_of_exp(−ΔH/RT)_per_s": 20.6}}, "400 °C": {"log10_of_the_rate_per_s": {"ωB97M-V": -23.5, "PBE0-D3(BJ)": -21.7, "r²SCAN-D4": -20.0, "ωB97M(2)": -23.8, "CCSD(T)": -23.4}, "spread_across_methods_in_powers_of_ten": 3.8, "in_ωB97M-V": {"set_by": "the products' parting", "ΔH_kJ_per_mol": 567, "log10_of_the_prefactor_of_exp(−ΔH/RT)_per_s": 20.5}}}, "species": [{"species": "BMe2(NSi2H6)", "name": "(disilylamino)dimethylborane", "formula": "C2H12BNSi2", "spin": "singlet", "starts_relaxed": {"by the learned potential": 24, "by DFT, until clearly higher": 1}, "in_PBE0-D3(BJ)": {"bonds_to_the_centre": [{"ligand": "Me", "count": 2, "distances_Å": {"B–C": 1.577}, "bond_order": 1.0, "relaxed_force_constant_N_per_m": 353, "ligand's_intrinsic_charge_e": -0.14}, {"ligand": "NSi2H6", "count": 1, "distances_Å": {"B–N": 1.434}, "bond_order": 1.25, "relaxed_force_constant_N_per_m": 512, "ligand's_intrinsic_charge_e": -0.1}], "angles_degrees": {"C–B–C": [118], "C–B–N": [121]}, "centre's_charge_e": {"intrinsic": 0.37, "Bader": 2.08}, "dipole_moment_D": 0.43, "highest_filled_level_eV": -8.01, "orbital_gap_eV": 7.73, "zero_point_energy_kJ_per_mol": 354.9, "entropy_at_298_K_J_per_mol_K": 407, "strongest_harmonic_infrared_bands_[cm⁻¹,km/mol]": [[930, 354], [983, 260], [1342, 398], [2212, 205], [2225, 212]], "atoms_Å": "B 0.000 0.000 0.000; C 0.224 -0.740 -1.375; H 1.219 -0.479 -1.755; H -0.489 -0.499 -2.168; H 0.227 -1.824 -1.243; C 0.559 -0.676 1.311; H 1.462 -1.254 1.103; H 0.776 0.002 2.140; H -0.183 -1.395 1.678; Si -1.220 2.014 -1.426; N -0.694 1.254 0.057; Si -0.999 1.998 1.609; H -2.341 1.269 -2.057; H -1.682 3.387 -1.106; H -0.103 2.100 -2.398; H -1.626 1.030 2.542; H -1.929 3.135 1.405; H 0.252 2.509 2.228"}}, {"species": "BMe2", "name": "dimethylboron", "formula": "C2H6B", "spin": "doublet", "⟨S²⟩_in_ωB97M-V": 0.751, "starts_relaxed": {"by the learned potential": 16, "by DFT, until clearly higher": 1}, "in_PBE0-D3(BJ)": {"bonds_to_the_centre": [{"ligand": "Me", "count": 2, "distances_Å": {"B–C": 1.544}, "bond_order": 1.09, "relaxed_force_constant_N_per_m": 382, "ligand's_intrinsic_charge_e": -0.12}], "angles_degrees": {"C–B–C": [129]}, "centre's_charge_e": {"intrinsic": 0.25, "Bader": 1.37}, "centre's_intrinsic_spin_population": 0.91, "dipole_moment_D": 1.06, "highest_filled_level_eV": -4.94, "orbital_gap_eV": 4.09, "zero_point_energy_kJ_per_mol": 193.3, "entropy_at_298_K_J_per_mol_K": 291, "strongest_harmonic_infrared_bands_[cm⁻¹,km/mol]": [[1009, 20], [1174, 29], [1328, 125], [1450, 16], [3056, 39]], "atoms_Å": "B 0.000 0.000 0.000; C -0.591 -1.391 -0.316; H -1.678 -1.278 -0.183; H -0.285 -2.186 0.365; H -0.435 -1.714 -1.353; C 0.295 1.178 -0.953; H -0.325 1.179 -1.859; H 1.333 1.023 -1.287; H 0.269 2.165 -0.491"}}, {"species": "NSi2H6", "name": "disilylaminyl radical", "formula": "H6NSi2", "smiles": "[SiH3][N][SiH3]", "spin": "doublet", "⟨S²⟩_in_ωB97M-V": 0.754}], "run_times": ["search over shapes, conformers and spins, with the learned potential OrbMol-v2, 3 runs (9 to 18 atoms): 14 to 55 s each on 4 vCPUs (AMD EPYC).", "PBE0-D3(BJ) relaxations and vibrations, in the DFT code (18 atoms): 80 s on 8 vCPUs (AMD EPYC).", "single points in four functionals, with PBE0's charges and bond orders, in the DFT code (18 atoms): 71 s on 8 vCPUs (AMD EPYC).", "PBE0-D3(BJ) relaxations and vibrations, in the DFT code, 2 runs (9 atoms): 34 to 55 s each on 4 vCPUs (AMD EPYC).", "single points in four functionals, with PBE0's charges and bond orders, in the DFT code, 2 runs (9 atoms): 33 to 56 s each on 4 vCPUs (AMD EPYC).", "CCSD(T) in a triple-zeta basis, and MP2 in a quadruple-zeta one, in the DFT code (18 atoms): 123 s on 16 vCPUs (AMD EPYC).", "CCSD(T) in a triple-zeta basis, and MP2 in a quadruple-zeta one, in the DFT code, 2 runs (9 atoms): 32 to 49 s each on 8 vCPUs (AMD EPYC).", "PBE0-D3(BJ) single points of the two unrelaxed fragments, in the DFT code (9 atoms): 9 s on 4 vCPUs (AMD EPYC)."]}